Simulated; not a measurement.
{"formula": "Mn2CoPt8", "space_group": "C2/m", "property": "a calculation that gave no result", "of": {"calculation": "magnetocrystalline anisotropy", "settings": {"functional": "r2SCAN", "self-consistent": false}}, "method": {"name": "magnetocrystalline anisotropy, for the crystal as relaxed in r²SCAN", "program": "dft"}, "notes": ["The remaining notes are on the crystal's structure and ground state.", "r²SCAN puts the magnetic metals Cr, Fe and Co too low in energy beside many of their compounds, so one that has been made can seem unstable, most of all where that element is among its competing phases.", "r²SCAN can give a metal moments that are too large, or that the real one lacks, and can choose the wrong order."], "caution": "The crystal's structure or ground state is in some doubt; see the notes after the results.", "structure": {"cell": {"a": 13.999, "b": 3.924, "c": 6.165, "beta": 105.59}, "sites": [["Mn", "4i", 0.2744, 0, 0.3578], ["Co", "2a", 0, 0, 0], ["Pt", "4i", 0.0944, 0, 0.4495], ["Pt", "4i", 0.1793, 0, 0.9154], ["Pt", "4i", 0.3612, 0, 0.8111], ["Pt", "4i", 0.4537, 0, 0.2728]], "relaxed_in": "r²SCAN", "starting_structure": "a calculated one from the Alexandria database"}, "ground_state": {"method": "r²SCAN", "program": "dft", "energy_above_hull_meV_per_atom": 78, "magnetic_order": "ferrimagnetic", "kind_of_order_is_decided_in_this_method": false}, "notes_on_the_results": {"notes": ["The anisotropy is not settled, since the spins' response to spin–orbit coupling comes out unstable. An unstable response may be the method's fault, or the calculated collinear order may be no minimum.", "The remaining notes are on the crystal's structure and ground state.", "The magnetic order is undecided, since most of the net moment is that of Co spins, alone or in chains or layers, on which the other spins' couplings largely cancel, and no order was obtained that differs only in that these alternate.", "In its magnetic order, a distortion shifts atoms by up to 0.01 Å, which is averaged out in the structure that is given."]}, "run_times": {"this_calculation": ["r²SCAN single point with force-theorem magnetic anisotropy, stopped by an error, 3 runs (11 atoms, 270 k-points, spin-polarised): 77 s to 2.8 min each on 16 vCPUs (AMD EPYC), summing to 5.4 min."]}}